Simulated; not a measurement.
{"film": "amorphous In–Ga oxide (In:Ga = 3:1)", "defect": "one added H", "method": "Plane-wave PAW DFT in VASP 6.6.1, with the potentials In_d, Ga_d_GW, Zn, O and H, at 450 eV, in a periodic amorphous cell of about 72 metal atoms, made self-consistent at the one k-point (¼, ¼, ¼). Each run begins with a rough one in PBEsol, which in a charged cell gives a BRMIX warning, as it starts from neutral atoms. Every run is a single point at a structure that r²SCAN relaxed in our DFT code, in a cell that a learned potential had quenched. A defect's structure is a minimum from a search about one site. It needn't be the lowest there, nor its charge the stable one. The cell has one defect for about 100 O, and a uniform background cancels any charge. Its O are matched to the perfect film's by the least movement, which also names any vacant site, and a distance from the defect is from the nearest of that site and its H. r²SCAN and LAK are meta-GGAs, and HSE06 is a screened hybrid. A shift is a core electron's binding energy, as XPS sees it, less its element's mean in the perfect cell. An initial-state shift has no hole, and is that of the depth of r²SCAN's 1s level, for the metals too. A shift with the hole comes from the cost in total energy of taking an electron from one atom's O 1s, In 3d, Ga 2p or Zn 2p shell and out of the cell, while the valence electrons relax, without spin, and the atoms and the other core electrons are held. That cost less the 1s level's depth is set against its mean over eight O, or two atoms of that metal, drawn at random from the perfect cell, and the difference is added to the initial-state shift. A defect's cell is aligned with the perfect one on the levels of the half of the atoms that lie furthest from the defect. The atoms described are any hydroxyl's O, the nearest metal to any H on metal and, where electrons are trapped, the nearby metal or pair of metals whose spheres gain most s electrons in r²SCAN. Beside an H, those must also match the metals that hold the electrons in our DFT code. If that leaves no O or no metal, the most changed one is added, which is that within 4 Å whose 1s level the defect moves most, up or down. In, Ga and Zn count as bonded to O within 2.65, 2.35 and 2.5 Å, and to H within 2.45, 2.2 and 2.25, and H to O within 1.3.", "film's_making": "The film is modelled by 8 cubic, periodic and stoichiometric cells of 180 atoms, with no surface and no hydrogen of their own. A learned potential cooled each from a melt, at 10 K/ps from 1,900 to 700 K, at no pressure. r²SCAN relaxed the cells to zero pressure, though a cube keeps a shear stress of about 1 GPa, and aged them: it put a vacancy (neutral, and +2) or a proton at each O, or a hydride beside each metal atom, relaxed, undid that and relaxed again, and kept any form that was over 0.04 eV lower with no O–O or metal–metal bond. A wider search can still find lower ones. A sputtered or ALD film isn't made so, and its structure may differ.", "known_errors": "An initial-state shift can have the wrong sign beside a defect: in our first 450 or so defects, r²SCAN's hole added 0.4 to 1.0 eV at a hydroxyl, and took 0.3 to 1.0 eV from a metal with trapped electrons, 0.2 ± 0.1 from a hydride's metal and 0.1 ± 0.2 from an O beside a vacancy. Beside a charged defect that was alone, with no free carriers, the shifts would be roughly 0.2 eV higher for each positive charge and lower for each negative one, which can be 100% of them, and that isn't added. The few drawn atoms leave the zero of the shifts with a hole unsure by about 0.04 eV, or 8% of a shift of 0.5 eV. In five defects' cells, a cutoff of 600 eV or four k-points moved r²SCAN's shifts by at most 0.01 eV, or 2% of their mean size. Between gases, such shifts were within about 5% of those of PySCF with all electrons, though each metal had only two or three gases. No larger cell was tried, and no second code has repeated a film.", "lab_check": "Against hydroxyls' measured O 1s shifts in eight crystalline hydroxides and oxyhydroxides, r²SCAN's were 14% (0.16 eV) off on average, mostly too small, which passes our bar of 25%. LAK's and HSE06's were 12% off. In amorphous InGaZnO₄, ZnGa₂O₄ and ZnAl₂O₄, seven separations of O 1s from a metal's line, less the same in that metal's own oxide, were 92% (0.23 eV) off in r²SCAN, which misses that bar, though the sources themselves scatter by 0.1 to 0.3 eV. The shifts of metal–metal bonds in GaSe and InSe had the right sign and were 33% too small, but are too few for a test. No shift at a vacancy or a hydride was checked.", "series": "XPS shifts: added H atoms in amorphous In–Ga oxide (In:Ga = 3:1)", "cell": {"name": "cell 5, site 89", "atoms_with_no_defect": "In54 Ga18 O108", "side_Å": 13.21, "film's_density_g/cm³": 6.51}, "charge": "−1", "hydrogen_is": "a hydroxyl", "atoms_within_4_Å_of_the_defect_or_described_below,_by_their_numbers_in_this_cell,_xyz_in_Å": "H 180: 0.00 0.00 0.00; O 123: 0.58 -0.66 -0.41; O 144: -1.96 0.36 -0.77; O 112: 1.23 0.79 1.97; In 23: 2.37 -0.40 0.75; In 44: -0.88 -0.78 -2.26; O 89: -1.12 -1.47 2.00; In 10: -0.04 -2.70 0.57; In 35: -2.74 -0.39 1.05; O 140: -1.07 -2.67 -1.29; In 6: -0.11 -0.10 3.31; O 117: 0.40 0.61 -3.24; O 136: -1.94 1.09 2.58; O 79: 1.87 -2.38 1.61; O 95: 3.38 0.41 -0.97; O 179: 0.08 3.25 1.49; In 36: 2.19 1.35 -2.52; In 29: -1.00 3.57 -0.25; O 120: 1.83 3.13 -1.49; O 168: 2.10 -2.12 -2.56; In 46: 0.30 4.67 -2.30", "about_this_form": ["In r²SCAN this form's highest filled level lies over the conduction edge or within 0.3 eV of it, so in a larger cell the band may take its electrons.", "Its H is bonded as at charge +1, and metals nearby trap the two further electrons. Except in Ga-rich films with no In, such forms nearly always lie over their site's form at +1 in HSE06, even with the Fermi level at the conduction edge.", "The film doesn't go back once this defect is undone, so its changes include a lasting rearrangement."], "atoms": [{"line": "O 1s of atom 123", "is": "a hydroxyl's O", "neighbours_(and_how_many_O_each_metal_has)": "In at 2.15 Å (5 O), In at 2.34 Å (6 O), In at 2.37 Å (6 O); H at 0.975 Å", "from_the_defect_Å": 0.98, "in_the_perfect_film": "In at 2.15 Å (5 O), In at 2.20 Å (5 O), In at 2.24 Å (6 O), In at 2.26 Å (6 O)", "moved_from_there_Å": 1.08, "initial-state_shift_in_r²SCAN_eV": 0.89, "of_which_the_change_from_the_perfect_film_eV": 0.88, "shift_with_the_hole_eV": {"r²SCAN": 1.56, "LAK": 1.7, "HSE06": 1.57}}, {"line": "In 3d of atom 29", "is": "a metal with a share of the trapped electrons", "neighbours": "O at 2.08, 2.08 and 2.31 Å; nearest metal In at 2.66 Å", "from_the_defect_Å": 3.72, "in_the_perfect_film": "O at 2.05, 2.20, 2.20, 2.27 and 2.30 Å; nearest metal In at 3.15 Å", "moved_from_there_Å": 1.75, "s_electrons_gained_in_r²SCAN": 0.22, "initial-state_shift_in_r²SCAN_eV": 0.3, "of_which_the_change_from_the_perfect_film_eV": 0.08, "shift_with_the_hole_eV": {"r²SCAN": -0.28, "LAK": -0.35, "HSE06": -0.32}}, {"line": "In 3d of atom 46", "is": "a metal with a share of the trapped electrons", "neighbours": "O at 2.06, 2.10, 2.24 and 2.32 Å; nearest metal In at 2.66 Å", "from_the_defect_Å": 5.21, "in_the_perfect_film": "O at 2.07, 2.09, 2.15, 2.20 and 2.21 Å; nearest metal In at 3.28 Å", "moved_from_there_Å": 0.31, "s_electrons_gained_in_r²SCAN": 0.1, "initial-state_shift_in_r²SCAN_eV": 0.15, "of_which_the_change_from_the_perfect_film_eV": -0.15, "shift_with_the_hole_eV": {"r²SCAN": -0.35, "LAK": -0.41, "HSE06": -0.42}}], "other_atoms_within_4_Å": {"columns": "the atom (and its neighbours), its distance from the defect in Å, its initial-state shift in r²SCAN, and the change in that from the perfect film, in eV", "rows": ["O 144 (In3, was In4) 2.14 -0.56 -0.48", "O 112 (In3) 2.46 -0.43 -0.33", "In 23 (5 O) 2.52 0.15 -0.11", "In 44 (6 O) 2.55 0.11 -0.12", "O 89 (In4) 2.72 0.42 -0.04", "In 10 (6 O, was 5 O) 2.76 -0.04 -0.16", "In 35 (6 O) 2.96 -0.04 0.02", "O 140 (In4) 3.15 0.10 -0.35", "In 6 (6 O) 3.31 0.08 0.00", "O 117 (In3, was In4) 3.32 0.13 0.20", "O 136 (In3Ga) 3.41 0.26 -0.07", "O 79 (In3Ga) 3.43 0.14 -0.29", "O 95 (In3Ga) 3.54 0.89 0.34", "O 179 (In2Ga) 3.57 -0.72 -0.27", "In 36 (5 O, was 6 O) 3.60 0.22 0.16", "O 120 (In2Ga) 3.92 0.06 -0.27", "O 168 (In3) 3.93 -0.76 0.00"]}, "initial-state_shifts_in_r²SCAN_of_the_cell's_107_O_other_than_a_hydroxyl's": {"mean_change_from_the_perfect_film_of_the_11_within_4_Å_eV": -0.14, "greatest_eV": {"here": 0.89, "at_the_same_sites_in_the_perfect_film": 0.95}, "number_over_+0.8_eV": {"here": 1, "at_the_same_sites_in_the_perfect_film": 1}}, "rough_addition_to_the_shifts_beside_the_defect_if_it_were_alone,_with_no_background_or_free_carriers,_as_a_point_charge_in_the_film's_calculated_static_permittivity_eV": -0.17, "mean_seconds_for_one_hole_on_16_vCPUs,_with_the_last_two_starting_from_r²SCAN's_orbitals": {"the start in PBEsol": 274, "r²SCAN": 398, "LAK": 673, "HSE06": 2677}, "run_times": ["r²SCAN ground state, with core levels and field gradients, in VASP, 2 runs (180 to 181 atoms): 562 to 771 s each on 16 vCPUs (AMD EPYC).", "single points with a core hole in r²SCAN, then LAK, then HSE06, in VASP, 3 runs (181 atoms): 3,563 to 4,757 s each on 16 vCPUs (AMD EPYC, Intel Xeon).", "LAK ground state, with core levels and field gradients, in VASP (181 atoms): 844 s on 16 vCPUs (Intel Xeon).", "HSE06 ground state, with core levels and field gradients, in VASP (181 atoms): 3,348 s on 16 vCPUs (AMD EPYC)."]}